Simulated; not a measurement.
{"formula": "MgV3O8", "space_group": "P2_1/c", "property": "magnetic ground state among collinear orders", "method": {"name": "r²SCAN+U (U = 1 eV on V)", "program": "dft", "known_error": "On oxides and halides with a U in our tests, it told rightly whether a magnet has a net moment or is an antiferromagnet in 158 of 184, missed measured ordered moments by 0.3 μB on average, and gave an order to 10 of 11 that really have none. Its competing phases and elements may have used one too. Put on one zero, their energies agreed within 0.13 meV per atom in nine of ten, but about one magnetic run in fifty ended in another state."}, "notes": ["The moments are spins alone, and a site's is that within a sphere whose radius is about 0.4 of its atom's shortest bond.", "A label such as V2 counts that element's sites, in the structure's order.", "A U can give moments to a compound with one d electron that really has none, as it does the metal SrVO₃, and VO₂, whose ions really pair."], "caution": "Some of these results are doubtful; see the notes after them.", "values": {"magnetic_order": "ferromagnetic", "kind_of_order_is_decided_in_this_method": false, "net_moment_μB_per_formula_unit": 1.0, "magnetisation_T": 0.078, "site_moments_μB": {"V2": 0.7, "V3": 0.03, "O8": -0.11}, "list_of_orders": [{"order": "spins opposed in all of the V2–V2 pairs at 4.67 Å, none at 5.50 Å and none at 5.90 Å", "energy_meV_per_magnetic_atom": -0.1}, {"order": "parallel spins", "energy_meV_per_magnetic_atom": 0}, {"order": "spins opposed in all of the V2–V2 pairs at 4.67 Å, all at 5.50 Å and all at 5.90 Å", "energy_meV_per_magnetic_atom": 0.1}, {"order": "spins opposed in none of the V2–V2 pairs at 4.67 Å, all at 5.50 Å and all at 5.90 Å", "energy_meV_per_magnetic_atom": 0.2}]}, "structure": {"cell": {"a": 7.733, "b": 8.546, "c": 10.354, "beta": 119.47}, "sites": [["Mg", "4e", 0.2021, 0.1853, 0.3842], ["V", "4e", 0.2107, 0.5015, 0.1843], ["V", "4e", 0.2382, 0.6792, 0.8997], ["V", "4e", 0.2754, 0.5074, 0.6221], ["O", "4e", 0.1075, 0.1557, 0.7152], ["O", "4e", 0.1306, 0.6682, 0.2311], ["O", "4e", 0.1886, 0.5041, 0.007], ["O", "4e", 0.1887, 0.6666, 0.5154], ["O", "4e", 0.2034, 0.1526, 0.0235], ["O", "4e", 0.2151, 0.5032, 0.7642], ["O", "4e", 0.461, 0.0148, 0.8039], ["O", "4e", 0.4787, 0.6937, 0.9888]], "relaxed_in": "r²SCAN+U (U = 1 eV on V)", "starting_structure": "a calculated one from the Materials Project"}, "ground_state": {"method": "r²SCAN+U", "program": "dft", "energy_above_hull_meV_per_atom": 3}, "notes_on_the_results": {"notes": ["By their coarse meshes of k-points, the list's energies can be several meV off.", "The lowest orders that were compared lie within 1 meV per magnetic atom of each other, so in this method the crystal would order only below about 10 K, if at all, unless other pairs of spins couple more strongly.", "The magnetic order is undecided, since the lowest states are too close to rank with confidence. One of them has opposed spins and no net moment, and the values are for another.", "This is the lowest state found from 14 collinear starts. The list's distances and energies, per magnetic atom, are from rougher runs with fewer k-points, on the structure relaxed from parallel spins. The differences below zero are too small for those runs to tell, and weren't followed up. In the rougher runs, an opposed order at +1.1 meV per magnetic atom has a gap in r²SCAN+U that is 0.09 eV wider than parallel spins'. The list leaves out further states, from +0.6 up. The atoms that count as magnetic here are 1/3 of the V.", "The electrons with a U may settle in several states, and this is the lowest that a search found in this cell."]}}